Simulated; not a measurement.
{"film": "amorphous In–Ga–Zn oxide (In:Ga:Zn = 2:1:1)", "defect": "an oxygen vacancy", "method": "Plane-wave PAW DFT in VASP 6.6.1, with the potentials In_d, Ga_d_GW, Zn, O and H, at 450 eV, in a periodic amorphous cell of about 72 metal atoms, made self-consistent at the one k-point (¼, ¼, ¼). Each run begins with a rough one in PBEsol, which in a charged cell gives a BRMIX warning, as it starts from neutral atoms. Every run is a single point at a structure that r²SCAN relaxed in our DFT code, in a cell that a learned potential had quenched. A defect's structure is a minimum from a search about one site. It needn't be the lowest there, nor its charge the stable one. The cell has one defect for about 100 O, and a uniform background cancels any charge. Its O are matched to the perfect film's by the least movement, which also names any vacant site, and a distance from the defect is from the nearest of that site and its H. The O K edge is the absorption of X-rays by one O's 1s electron, in the dipole approximation, as the mean of three polarisations. The cell is made self-consistent, without spin, with a whole 1s electron or half of one taken from that O and from the cell, in the meta-GGA r²SCAN or LAK. With that density held, the empty levels are found at four special k-points. A line's energy is its level, plus the cost in total energy of the whole hole in the same functional, plus one constant for each method, which puts crystalline ZnO's highest peak at 537.6 eV, the median of seven published spectra, which span 1.1 eV. Lines are Gaussians, 1 eV wide at half height, and there are no vibrations or excitations of a second electron. Everything is for 528 to 548 eV. The edge is where the cross-section first reaches 0.25 Mb, the mean energy is weighted by it, and a peak is a maximum that stands out by 3% of the highest. An initial-state shift is the depth of r²SCAN's 1s level with no hole, less the mean in the perfect cell. For that, the levels of the half of the atoms that lie furthest from the defect are aligned with the perfect cell's. The O is the hydroxyl's, or at a vacancy the one within 4 Å whose level the vacancy changes most, up or down. It's compared with the O at the same site of the perfect film. A film's spectrum would be the mean over all its O. In, Ga and Zn count as bonded to O within 2.65, 2.35 and 2.5 Å, and to H within 2.45, 2.2 and 2.25, and H to O within 1.3.", "film's_making": "The film is modelled by 8 cubic, periodic and stoichiometric cells of 171 atoms, with no surface and no hydrogen of their own. A learned potential cooled each from a melt, at 10 K/ps from 1,900 to 700 K, at no pressure. r²SCAN relaxed the cells to zero pressure, though a cube keeps a shear stress of about 1 GPa, and aged them: it put a vacancy (neutral, and +2) or a proton at each O, or a hydride beside each metal atom, relaxed, undid that and relaxed again, and kept any form that was over 0.04 eV lower with no O–O or metal–metal bond. A wider search can still find lower ones. A sputtered or ALD film isn't made so, and its structure may differ.", "known_errors": "At three sites in r²SCAN with a whole hole, a 3×3×3 mesh in place of the four k-points changed the cross-section by 1% on average, and moved the edge and peaks by at most 0.1 eV, though a faint peak can come or go. No larger cell was tried, and no second code has repeated a spectrum.", "lab_check": "Six measured peaks of crystalline β-Ga₂O₃, In₂O₃ and Mg(OH)₂ were compared with our nearest ones. On the scale that we had fixed beforehand, from the highest peaks of ZnO and MgO, r²SCAN's with a whole hole were 1.0 eV off on average, or 30% of the peaks' spacing, which misses our bar of 15%. That matched different peaks of MgO, so after seeing the spectra we set the scale here on ZnO alone. On it the miss is 0.5 eV (15%) with a whole hole in either functional, which is no fresh test. Half a hole does as well on the oxides, but gives no separate first peak in the hydroxide. The heights weren't checked, and we found no measured spectrum of a film like these or of a defect.", "series": "O K edges: oxygen vacancies in amorphous In–Ga–Zn oxide (In:Ga:Zn = 2:1:1)", "cell": {"name": "cell 6, site 108", "atoms_with_no_defect": "In36 Ga18 Zn18 O99", "side_Å": 13.0, "film's_density_g/cm³": 6.1}, "charge": "0", "metals_about_the_vacant_site_in_the_perfect_film": "InGaZn2", "atoms_within_4_Å_of_the_defect_or_described_below,_by_their_numbers_in_this_cell,_xyz_in_Å": "the vacant site: 0.00 0.00 0.00; In 15: 0.67 -1.05 0.77; Ga 41: -1.12 -0.34 -1.34; Zn 57: -0.90 1.34 0.80; O 138: 0.02 1.64 -1.66; O 126: 0.02 0.93 2.42; O 81: 1.06 -2.26 -0.98; Zn 54: 1.80 1.93 -1.03; O 162: -2.26 -1.74 -0.47; O 103: -0.28 -0.66 -2.99; O 98: 2.69 -0.89 1.32; O 97: 0.09 -1.68 2.67; O 115: 2.24 2.07 0.92; O 95: -2.93 1.36 0.94; O 104: -2.80 0.48 -1.82; O 167: -0.89 3.26 0.47; Ga 43: 0.94 -2.05 -2.87; Ga 50: -0.86 -0.29 3.55; Zn 62: 1.74 1.69 2.82; Zn 56: 3.65 0.71 0.70; In 21: -3.85 -0.33 -0.06; O 134: 3.54 1.02 -1.33", "about_this_form": ["In r²SCAN this form's highest filled level lies 0.3 to 0.7 eV under the conduction edge. "], "O": "atom 138", "is": "the most changed O within 4 Å", "neighbours_(and_how_many_O_each_metal_has)": "Zn at 1.91 Å (4 O), In at 2.09 Å (5 O), In at 2.16 Å (6 O), Ga at 2.31 Å (4 O)", "from_the_defect_Å": 2.34, "in_the_perfect_film": "Zn at 1.92 Å (4 O), In at 2.04 Å (5 O), In at 2.07 Å (6 O), Ga at 2.33 Å (5 O)", "moved_from_there_Å": 0.21, "initial-state_shift_in_r²SCAN_eV": 0.31, "of_which_the_change_from_the_perfect_film_eV": 0.47, "absorption_in_the_perfect_film": {"cross-section_in_Mb_at_every_0.5_eV_from_528_eV": {"r²SCAN, whole hole": "0.00 0.00 0.00 0.00 0.00 0.02 0.06 0.13 0.26 0.44 0.74 0.97 0.97 0.87 0.91 0.88 0.76 0.66 0.57 0.53 0.51 0.54 0.58 0.64 0.69 0.62 0.54 0.51 0.42 0.32 0.32 0.35 0.39 0.42 0.42 0.42 0.45 0.48 0.47 0.45 0.42", "r²SCAN, half a hole": "0.00 0.00 0.00 0.00 0.02 0.05 0.10 0.16 0.26 0.44 0.73 0.96 0.91 0.89 0.99 0.99 0.96 0.84 0.73 0.63 0.60 0.63 0.71 0.83 0.82 0.74 0.71 0.62 0.47 0.40 0.41 0.44 0.46 0.47 0.48 0.49 0.52 0.54 0.53 0.50 0.48", "LAK, whole hole": "0.00 0.00 0.00 0.00 0.01 0.03 0.07 0.15 0.28 0.46 0.72 0.93 0.93 0.88 0.93 0.85 0.72 0.61 0.54 0.51 0.48 0.51 0.56 0.60 0.64 0.58 0.51 0.49 0.41 0.32 0.31 0.35 0.38 0.41 0.42 0.43 0.45 0.48 0.46 0.42 0.41"}, "peaks_in_eV_(and_Mb)": {"r²SCAN, whole hole": "533.7 (1.00), 535.2 (0.92), 539.9 (0.69), 546.7 (0.48)", "r²SCAN, half a hole": "533.6 (0.97), 535.2 (1.00), 539.7 (0.84), 546.4 (0.54)", "LAK, whole hole": "533.7 (0.95), 535.0 (0.93), 539.9 (0.64), 546.6 (0.48)"}, "edge_eV": {"r²SCAN, whole hole": 531.98, "r²SCAN, half a hole": 531.98, "LAK, whole hole": 531.9}, "mean_energy_eV": {"r²SCAN, whole hole": 538.85, "r²SCAN, half a hole": 539.0, "LAK, whole hole": 538.82}}, "absorption_with_the_defect": {"cross-section_in_Mb_at_every_0.5_eV_from_528_eV": {"r²SCAN, whole hole": "0.00 0.00 0.00 0.00 0.01 0.05 0.15 0.26 0.43 0.62 0.82 0.98 0.94 0.80 0.86 0.98 0.80 0.61 0.55 0.54 0.52 0.54 0.60 0.61 0.62 0.57 0.48 0.41 0.36 0.30 0.27 0.28 0.33 0.39 0.42 0.43 0.44 0.44 0.44 0.44 0.42", "r²SCAN, half a hole": "0.00 0.00 0.00 0.01 0.06 0.12 0.18 0.30 0.47 0.64 0.85 1.00 0.94 0.85 1.01 1.13 0.99 0.81 0.72 0.66 0.65 0.68 0.71 0.78 0.78 0.70 0.62 0.52 0.40 0.33 0.32 0.35 0.41 0.44 0.48 0.49 0.49 0.49 0.50 0.50 0.45", "LAK, whole hole": "0.00 0.00 0.00 0.00 0.01 0.07 0.17 0.28 0.45 0.62 0.80 0.94 0.90 0.79 0.88 0.92 0.73 0.57 0.51 0.50 0.49 0.53 0.58 0.58 0.58 0.53 0.45 0.40 0.34 0.29 0.26 0.28 0.32 0.39 0.42 0.43 0.44 0.44 0.43 0.42 0.40"}, "peaks_in_eV_(and_Mb)": {"r²SCAN, whole hole": "533.6 (0.99), 535.4 (0.98), 539.9 (0.62)", "r²SCAN, half a hole": "533.6 (1.01), 535.4 (1.13), 539.7 (0.80), 547.2 (0.50)", "LAK, whole hole": "533.6 (0.95), 535.3 (0.94), 539.2 (0.58), 546.3 (0.44)"}, "edge_eV": {"r²SCAN, whole hole": 531.48, "r²SCAN, half a hole": 531.34, "LAK, whole hole": 531.39}, "mean_energy_eV": {"r²SCAN, whole hole": 538.47, "r²SCAN, half a hole": 538.53, "LAK, whole hole": 538.45}}, "change_from_the_perfect_film_eV": {"edge": {"r²SCAN, whole hole": -0.5, "r²SCAN, half a hole": -0.64, "LAK, whole hole": -0.5}, "mean energy": {"r²SCAN, whole hole": -0.38, "r²SCAN, half a hole": -0.48, "LAK, whole hole": -0.37}}, "run_times": ["r²SCAN ground state, with core levels and field gradients, in VASP, 2 runs (170 to 171 atoms): 400 to 719 s each on 16 vCPUs (AMD EPYC, Intel Xeon).", "r²SCAN single point with a core hole, and its absorption at that density, in VASP, 2 runs (170 to 171 atoms): 2,592 to 2,887 s each on 16 vCPUs (AMD EPYC).", "r²SCAN single point with half a core hole, and its absorption at that density, in VASP, 2 runs (170 to 171 atoms): 2,761 to 4,542 s each on 16 vCPUs (AMD EPYC).", "LAK single point with a core hole, and its absorption at that density, in VASP, 2 runs (170 to 171 atoms): 2,243 to 2,704 s each on 16 vCPUs (Intel Xeon).", "LAK ground state, with core levels and field gradients, in VASP, 2 runs (170 to 171 atoms): 664 to 782 s each on 16 vCPUs (AMD EPYC)."]}